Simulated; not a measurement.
{"formula": "C10H9NO6Zn", "space_group": "P-1", "property": "refractive index and optical absorption", "method": {"name": "r²SCAN+rVV10 by independent particles, moved to HSE06's gap, without excitons, local fields, phonons or spin–orbit coupling", "program": "dft", "known_error": "In our tests on 54 crystals with direct gaps over 1.2 eV, it missed the refractive index measured below the gap by 3% on average, while Abbe numbers were about a quarter too high, and absorption near the edge was often only half the measured."}, "notes": ["Local fields would lower the index and the absorption most for light polarised perpendicular to its layers. In our tests on four layered semiconductors, that index less the one within the layers was 0.2 to 0.6 too high, so a large birefringence may be half the real one, and a small one many times too small or of the wrong sign.", "Coordinates of k are in the reciprocal axes of the conventional cell.", "The remaining notes are on the crystal's structure and ground state.", "The gap in r²SCAN+rVV10 is typically 20 to 30% too narrow, by our tests."], "structure": {"cell": {"a": 7.648, "b": 8.916, "c": 8.891, "alpha": 115.15, "beta": 102.21, "gamma": 100.67}, "sites": [["N", "2i", 0.2437, 0.1709, 0.0915], ["H", "2i", 0.0802, 0.9418, 0.6833], ["H", "2i", 0.126, 0.1779, 0.1293], ["H", "2i", 0.127, 0.2119, 0.8806], ["H", "2i", 0.1798, 0.4804, 0.3444], ["H", "2i", 0.2296, 0.0411, 0.018], ["H", "2i", 0.2741, 0.4034, 0.0764], ["H", "2i", 0.3577, 0.4431, 0.7926], ["H", "2i", 0.366, 0.2267, 0.2034], ["H", "2i", 0.3767, 0.2568, 0.9454], ["Zn", "2i", 0.4012, 0.8927, 0.2557], ["C", "2i", 0.0303, 0.8186, 0.5633], ["C", "2i", 0.0861, 0.5589, 0.37], ["C", "2i", 0.0953, 0.4976, 0.7464], ["C", "2i", 0.1506, 0.7191, 0.5231], ["C", "2i", 0.1541, 0.2409, 0.5483], ["C", "2i", 0.1684, 0.6687, 0.9117], ["C", "2i", 0.215, 0.3974, 0.705], ["C", "2i", 0.2563, 0.2668, 0.9911], ["C", "2i", 0.2858, 0.1393, 0.5004], ["C", "2i", 0.3462, 0.782, 0.647], ["O", "2i", 0.1089, 0.7922, 0.9202], ["O", "2i", 0.2268, 0.0062, 0.3485], ["O", "2i", 0.2945, 0.6769, 0.0378], ["O", "2i", 0.409, 0.9451, 0.7626], ["O", "2i", 0.4359, 0.6771, 0.635], ["O", "2i", 0.4479, 0.1916, 0.6091]], "relaxed_in": "r²SCAN+rVV10", "starting_structure": "a measured one from the Crystallography Open Database"}, "values": {"refractive_index_at_long_wavelengths": 1.74, "electronic_permittivity": 3.01, "refractive_index_at_589_nm": 1.77, "refractive_index_at_589_nm_by_polarisation": {"at 30° from c": 1.52, "at 60° from c": 1.88, "at 33° from a": 1.9}, "birefringence_at_long_wavelengths": 0.343, "birefringence_at_589_nm": 0.383, "abbe_number": 25, "onset_of_direct_absorption_at_1_per_μm_eV": 4.67, "onset_above_band_gap_eV": 0.06, "onset_of_direct_absorption_at_10_per_μm_eV": 4.91, "direct_absorption_at_589_nm_per_μm": 0, "efficiency_of_an_ideal_solar_cell_0.5_μm_thick_by_direct_absorption_percent": 0.0}, "ground_state": {"method": "r²SCAN+rVV10", "program": "dft", "energy_above_hull_meV_per_atom": 145, "magnetic_order": "none"}, "notes_on_the_results": {"notes": ["Every transition is moved up by 1.01 eV, which makes the least direct gap 4.67 eV, as in HSE06. The band gap in HSE06 is 4.61 eV, and without phonons nothing is absorbed between the two.", "The transition across r²SCAN+rVV10's least direct gap, at a point near k = (−0.01, 0.32, 0.16), is weak: its Kane energy 2|p|²/m is 0.24 eV, as a mean over polarisations. The first transition at that point whose mean Kane energy is 1 eV or more lies 0.89 eV higher.", "Some polarisation reaches 1 per μm at 4.67 eV, and at 4.99 eV all of them do, a spread of 0.32 eV. The first polarisation lies at 49° from b and the last at 26° from c, 88° apart.", "Up to 12 eV, the mean ε₂, smoothed, has peaks of 4.9 at 5.6 eV, 1.1 at 7.1 eV and 1.1 at 7.7 eV.", "The onsets share the error of HSE06's gap. In our tests on crystals other than halides to which it gave 4 to 6 eV, HSE06 missed 14 measured band gaps by 0.4 eV on average, nearly always too narrow, and 28 edges of absorption by as much, either way."]}, "run_times": {"this_property": ["HSE06 single point with band energies (54 atoms, 12 k-points, bands at 7 k-points): 55 s on 16 vCPUs (AMD EPYC).", "r²SCAN+rVV10 single point with independent-particle optics, 2 runs (54 atoms, 36 k-points): 38 s (1 k-point for the optics, 81 empty bands) and 5.7 min (127 empty bands) on 16 vCPUs (AMD EPYC).", "Together these used 1.9 vCPU-hours."]}}